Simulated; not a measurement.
{"material": "amorphous Ag₂₂In₇Se₇₁", "nominal_atomic_percent": {"Ag": 22.0, "In": 7.0, "Se": 71.0}, "how_its_cells_were_made": "The learned potential PET-MAD-S 1.6 cooled 6 melts of about 100 atoms (starting temperature 800 to 900 K) at 6.4 to 6.9 K/ps, under 1 GPa and with its pressure corrected to DFT's, to 45% of their starting temperature, and then to 300 K in a few ps. VASP, in r²SCAN+rVV10 without spin, then relaxed each glass's atoms and volume at 0 K. The melts were cooled under a load, which was chosen to bring six trial glasses near their measured densities. So fast a quench leaves more disorder than a real glass has, and the composition may really crystallise or unmix.", "cell": "Number 5 of 6. One cell's values scatter about the glass's.", "atoms_in_the_cell": {"Ag": 21, "In": 7, "Se": 69}, "structure": {"method": "A learned potential's quench, last relaxed in r²SCAN+rVV10 by our DFT code.", "cubic_cell_side_angstrom": 13.529, "positions_angstrom": {"Ag": [[7.14, 6.76, 4.39], [0.85, 12.29, 8.13], [5.92, 9.09, 12.59], [8.57, 3.55, 1.85], [8.01, 7.28, 12.34], [11.78, 4.52, 13.23], [4.8, 1.16, 2.02], [2.97, 9.99, 9.68], [0.51, 0.65, 6.0], [9.37, 8.51, 5.23], [10.85, 5.99, 10.32], [12.85, 12.08, 2.7], [11.4, 12.04, 7.91], [1.82, 10.64, 0.49], [0.86, 6.83, 7.87], [0.34, 8.6, 10.47], [4.31, 5.71, 10.74], [4.45, 0.1, 12.13], [8.69, 1.92, 10.91], [2.62, 4.91, 13.06], [0.06, 1.38, 2.43]], "In": [[7.57, 11.62, 10.35], [4.12, 5.02, 6.64], [9.94, 4.75, 6.29], [10.2, 7.12, 1.72], [0.23, 4.22, 5.15], [10.46, 0.57, 4.69], [7.0, 9.0, 7.93]], "Se": [[9.24, 5.28, 3.62], [10.8, 8.38, 8.07], [12.26, 12.39, 5.37], [5.97, 3.51, 12.86], [12.7, 5.76, 2.38], [10.32, 8.38, 11.48], [10.96, 11.9, 11.33], [1.16, 6.8, 1.4], [2.37, 9.05, 12.06], [11.82, 6.2, 7.82], [5.45, 0.43, 8.15], [6.53, 0.49, 10.3], [2.49, 10.64, 7.15], [8.02, 8.79, 0.92], [6.92, 6.5, 10.19], [5.88, 5.5, 0.88], [11.1, 0.77, 11.09], [1.14, 8.98, 6.09], [8.14, 1.69, 0.09], [0.45, 3.41, 0.3], [8.59, 0.89, 6.49], [2.57, 12.09, 4.11], [8.65, 3.34, 8.21], [4.16, 5.04, 2.32], [1.88, 2.98, 3.53], [8.59, 4.76, 10.13], [3.12, 7.52, 9.01], [10.69, 10.79, 2.05], [11.49, 1.12, 8.79], [5.44, 4.66, 4.4], [12.75, 9.72, 8.49], [0.69, 2.54, 11.58], [6.27, 8.16, 2.42], [3.95, 2.51, 13.37], [2.81, 1.96, 5.55], [0.41, 0.33, 12.99], [3.8, 7.28, 12.85], [11.66, 8.5, 13.36], [1.69, 12.82, 1.95], [11.04, 1.86, 2.47], [7.08, 2.37, 5.34], [3.73, 1.87, 8.73], [11.74, 2.82, 5.88], [4.48, 7.61, 7.07], [6.25, 10.46, 5.75], [8.54, 11.11, 5.38], [10.18, 0.4, 0.8], [5.71, 9.86, 10.07], [12.77, 6.53, 4.63], [8.11, 6.89, 6.8], [2.8, 12.44, 10.56], [7.26, 1.75, 3.09], [5.32, 10.26, 2.91], [1.71, 4.36, 7.24], [9.03, 10.78, 8.41], [4.99, 3.91, 8.91], [8.83, 12.07, 3.22], [6.07, 12.86, 0.52], [1.41, 8.83, 2.52], [1.16, 4.95, 10.6], [9.38, 5.15, 0.05], [8.94, 11.7, 12.53], [0.69, 12.05, 11.59], [0.33, 1.17, 8.73], [11.18, 8.99, 3.47], [13.06, 6.33, 11.52], [2.73, 8.24, 4.49], [4.72, 10.88, 0.64], [4.16, 0.22, 4.5]]}}, "density": {"method": "The volume that VASP's r²SCAN+rVV10 gave after the learned potential's quench.", "known_error": "It was about 4% under the measured density in 32 chalcogenide glasses and films.", "g_per_cm3": 5.71}, "thermal_conductivity": {"method": "Calculated by the harmonic theory of Allen and Feldman, in r²SCAN+rVV10 without spin, by our plane-wave PAW DFT code. That relaxed the cell's atoms again at its volume, to 0.003 eV/Å, and found its force constants by perturbation theory, at 420 eV and Γ. They were interpolated to 4×4×4 wavevectors. The long-ranged forces of the Born charges are left out in this cell, where the filled and empty levels at that k-point, which may be a defect's, lie within 0.5 eV, and the levels there are smeared by 0.05 eV. A mode's diffusivity sums its couplings to the others by the heat flux, and we gave that sum's delta function a Gaussian's standard deviation of 0.35 meV, which is four spacings of the lower half of the modes. The modes have Bose–Einstein statistics, and the structure is frozen at every temperature. Anharmonicity, the long free paths of sound waves, any electrons' heat and a film's interfaces are left out.", "known_error": "It usually reads low, and it failed its check on changes. For about 35 chalcogenide glasses and films at room temperature, it gave a median of about 0.75 of the measured value, and 0.6 to 1.15 for eight in ten. Most bulk selenides read about 0.7, as did Ge₂Sb₂Te₅, the best-measured film, while one laboratory's films and two Te-rich glasses mostly read high. It followed the changes among bulk Ge–Ga–Se glasses, but among like tellurides it did worse than assuming none. Other temperatures are unchecked, and many such glasses soften or crystallise below 600 K.", "at_300_k_w_per_m_k": 0.179, "along_x_y_and_z_at_300_k_w_per_m_k": [0.172, 0.181, 0.183], "by_temperature_w_per_m_k": {"100 K": 0.164, "150 K": 0.173, "200 K": 0.176, "250 K": 0.178, "300 K": 0.179, "400 K": 0.18, "500 K": 0.18, "600 K": 0.18}}, "run_times": ["r²SCAN+rVV10 relaxation, perturbation theory and Allen–Feldman sums in our DFT code (97 atoms): 3,211 s on 16 vCPUs (AMD EPYC)."]}